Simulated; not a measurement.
{"formula": "LiAsO3", "space_group": "R-3", "property": "lattice thermal conductivity", "of": {"temperature_K": 600}, "method": {"name": "the phonons' Boltzmann equation with three-phonon, four-phonon and isotope scattering, and wave-like tunnelling between branches, on forces from r²SCAN", "program": "The DFT code, phono3py 4.13 and FourPhonon 1.3, with our own scripts for the force constants", "known_error": "In our test of r²SCAN near 300 K on 7 crystals with such strongly damped phonons, it was typically a factor of 1.4 from the measured value, and mostly too low."}, "notes": ["The conductivity is a mean over directions, for the perfect lattice as it is at 0 K, whether or not that survives to this temperature.", "The force constants were fitted to the forces in 142 randomly displaced supercells, with Born charges found by perturbation theory with r²SCAN.", "The strongest bonds set the cubic forces' share, which says little of a loosely held atom.", "The carriers' medians are weighted by the heat that each mode carries, and that of the free path needn't be the product of the other two. These medians follow whichever modes still carry the heat, so more scattering can raise them.", "The carriers' speed along a direction is only its part that way, and the figures that name no direction are of the mean.", "Branches are counted from the lowest at each wavevector.", "The phonons' mesh has 1,089 wavevectors, and a listed mode's share of the heat is that of all its equivalent wavevectors together. The modes nearest Γ also stand for the longer waves that the mesh misses, so their shares, and those of the lowest frequencies, depend on the mesh.", "Tunnelling between branches is in the conductivity, and is left out of the shares of the heat and of the medians.", "Wavevectors q are in the reciprocal axes of the conventional cell.", "The remaining notes are on the crystal's structure and ground state.", "The gap in r²SCAN is typically 20 to 30% too narrow, by our tests."], "caution": "Some of these results are doubtful; see the notes after them.", "values": {"conductivity_W_per_m_K": 9.1, "conductivity_by_axis_W_per_m_K": {"a": 12, "b": 12, "c": 3.4}, "isotopically_pure_conductivity_W_per_m_K": 9.1, "conductivity_in_100_nm_grains_W_per_m_K": 6.9, "conductivity_by_axis_within_one_100_nm_grain_W_per_m_K": {"a": 9.0, "b": 9.0, "c": 2.7}, "frequency_below_which_heat_is_carried_in_100_nm_grains_cm-1": {"50%": 112, "90%": 237}, "percent_of_heat_by_the_lowest_three_branches_in_100_nm_grains": 82, "lattice_thermal_diffusivity_mm2_per_s": 2.3, "isochoric_heat_capacity_MJ_per_m3_K": 3.92, "heat_carriers": {"median_free_path_nm": 21, "median_speed_km_per_s": 4.5, "median_lifetime_ps": 4.3, "percent_of_heat_capacity_that_carries_half_the_heat": 1.1}, "heat_carriers_along_the_best_direction": {"median_speed_km_per_s": 3.9, "median_lifetime_ps": 4.0, "percent_of_heat_capacity_that_carries_half_the_heat": 0.64}, "heat_carriers_along_the_worst_direction": {"median_speed_km_per_s": 2.9, "median_lifetime_ps": 5.5, "percent_of_heat_capacity_that_carries_half_the_heat": 0.25}, "frequency_below_which_heat_is_carried_cm-1": {"50%": 101, "90%": 214}, "percent_of_heat_by_frequency_cm-1": {"0 to 50": 13, "50 to 100": 36, "100 to 150": 26, "150 to 200": 14, "200 to 250": 4, "250 to 300": 1, "300 to 350": 1, "over 350": 4}, "percent_of_heat_by_branch": {"1": 21, "2": 28, "3": 37, "4": 7, "5": 1, "6": 0, "7 to 30": 6}, "modes_that_carry_the_most_heat": [{"branch": 3, "at": "q = (1/11, 0, 0)", "equivalent_wavevectors": 6, "frequency_cm-1": 62, "speed_km_per_s": 8.4, "lifetime_ps": 19, "percent_of_heat": 6.6}, {"branch": 3, "at": "q = (0, 1/11, 1/3)", "equivalent_wavevectors": 6, "frequency_cm-1": 62, "speed_km_per_s": 7.9, "lifetime_ps": 14, "percent_of_heat": 4.2}, {"branch": 2, "at": "q = (1/11, 0, 0)", "equivalent_wavevectors": 6, "frequency_cm-1": 35, "speed_km_per_s": 4.8, "lifetime_ps": 33, "percent_of_heat": 3.7}, {"branch": 3, "at": "q = (1/11, 0, 1/3)", "equivalent_wavevectors": 6, "frequency_cm-1": 66, "speed_km_per_s": 7.9, "lifetime_ps": 8.9, "percent_of_heat": 2.6}, {"branch": 1, "at": "q = (1/11, 0, 1/3)", "equivalent_wavevectors": 6, "frequency_cm-1": 35, "speed_km_per_s": 4.2, "lifetime_ps": 21, "percent_of_heat": 1.7}, {"branch": 2, "at": "q = (0, 1/11, 2/3)", "equivalent_wavevectors": 6, "frequency_cm-1": 64, "speed_km_per_s": 6.8, "lifetime_ps": 9.6, "percent_of_heat": 1.6}, {"branch": 3, "at": "q = (1/11, 1/11, 0)", "equivalent_wavevectors": 6, "frequency_cm-1": 105, "speed_km_per_s": 7.8, "lifetime_ps": 5.7, "percent_of_heat": 1.4}, {"branch": 3, "at": "q = (1/11, 1/11, 1/3)", "equivalent_wavevectors": 6, "frequency_cm-1": 106, "speed_km_per_s": 7.7, "lifetime_ps": 6.0, "percent_of_heat": 1.3}], "heat_capacity_weighted_anharmonic_linewidth_percent_of_frequency": 4.0, "cubic_forces_at_classical_thermal_displacements_percent_of_harmonic": 16, "four_phonon_percent_of_heat_carrying_phonons_scattering": 12, "tunnelling_percent_of_conductivity": 8}, "structure": {"cell": {"a": 4.814, "c": 14.187}, "sites": [["Li", "6c", 0, 0, 0.134], ["As", "6c", 0, 0, 0.3387], ["O", "18f", 0.0079, 0.3762, 0.9274]], "relaxed_in": "r²SCAN", "starting_structure": "a measured one from the Crystallography Open Database"}, "ground_state": {"method": "r²SCAN", "program": "dft", "energy_above_hull_meV_per_atom": 0, "magnetic_order": "none"}, "notes_on_the_results": {"notes": ["The conductivity would be 14% higher without four-phonon scattering, and 2% lower in the relaxation-time approximation.", "Our own correction for the longest sound waves, which phono3py's mesh samples poorly, gives 9% of the conductivity.", "The grains' walls are taken to scatter every phonon. The conductivity in grains includes 0.71 W/(m K) of tunnelling, which was calculated again with the walls' scattering added to the modes' widths. The values by axis within one grain include tunnelling.", "Tunnelling isn't calculated again for the mean values without four-phonon scattering and with one isotope of each element, but is held at 0.71 W/(m K).", "By the fitted force constants, the lowest optical mode at Γ is 205 cm⁻¹, moving the atoms mostly along c, with 89% of its kinetic energy on As; and the lowest mode of the waves that double the cell, at q = (0, 0, 3/2), is 48 cm⁻¹, moving the atoms mostly perpendicular to c, with 61% of its kinetic energy on As and 36% on O. A mode can be low because its atoms are heavy, so these shares needn't show which atom is held most loosely.", "At 600 K its phonons are strongly damped. Heat then also shifts their frequencies, which is left out, and can change the value by a third or more.", "A separate calculation of its harmonic spectrum, by frozen waves, found no imaginary mode at its own wavevectors.", "The remaining notes are on the crystal's structure and ground state.", "Learned potentials relaxed some other structures of this formula and put them higher, and DFT didn't calculate them, so one may still be lower."]}, "run_times": {"this_property": ["Drawing of randomly displaced supercells: 1 s on 4 vCPUs (AMD EPYC).", "r²SCAN single point, 132 runs: from 7 s (30 atoms, 9 k-points) to 21 s (50 atoms, 9 k-points) on 4 vCPUs (AMD EPYC), summing to 29 min.", "r²SCAN single point, 14 runs (50 atoms): from 6 s (12 k-points) to 10 s (16 k-points) on 16 vCPUs (AMD EPYC), summing to 1.9 min.", "r²SCAN DFPT permittivity and Born charges with their ground state (10 atoms, 100 k-points, further k-points of its own for the field's response): 8 s on 16 vCPUs (AMD EPYC).", "phono3py and FourPhonon, phonon Boltzmann transport with three-phonon scattering and randomly sampled four-phonon processes, after a fit of force constants to given forces (10 atoms, 1,089 three-phonon q-points): 4.2 min on 16 vCPUs (AMD EPYC).", "Together these used 3.6 vCPU-hours."]}}